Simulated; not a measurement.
{"material": "amorphous ZrO₂", "defect": "Pt in place of Zr", "method": "These results are calculated by density functional theory, in the hybrid HSE06 unless a key names another functional. The film is modelled by 6 periodic cells, with no surface, which were chosen from 12 for a low energy and a wide gap. First the learned potential PET-MAD-S 1.6 quenched them from the melt at about 70 K/ps, with springs to keep hot anions from pairing. r²SCAN then aged each by keeping whichever of over 100 local disturbances lowered it, and r²SCAN+rVV10 relaxed it to zero stress. Plain r²SCAN then relaxed its atoms once more. Each site is a random Zr atom of a cell. The film only relaxes about the defect, and isn't melted or annealed with it, so an impurity that was there during growth may be bonded otherwise. Our plane-wave PAW DFT code relaxed each charge at fixed volume and spin, first in r²SCAN (500 eV) from distorted starts and from the neighbouring charges' structures, and then in HSE06 (450 eV) from the best of those, at Γ. Spin–orbit coupling and zero-point motion are left out. Charged cells have Kumagai and Oba's correction, and vertical levels that of Gake et al., both in our own code, with the film's dielectric constants from perturbation theory in r²SCAN, at Γ in one to three of its cells.", "known_error": "In our tests, mostly on vacancies, H and main-group guests in oxides and nitrides, a site's thermodynamic level in HSE06 moved by 0.05 eV in VASP at the same structures (root mean square), by 0.2 in a cell four times as large, and by 0.2 with 60% more starts, which moved a mean of six sites by 0.1. Most hardly moved, and a few by 1 eV or more. Those starts moved HSE06's vertical levels by 0.4 eV, and formation energies in both HSE06 and r²SCAN by 0.2, apart from two sites in Si₃N₄. Where we compared them, HSE06's gaps of such cells lay from about 1.5 eV under measured ones (SiO₂ and AlN) to about 1 over (Nb₂O₅), so whether a level near an edge is in a real film's gap isn't settled.", "check_against_measurements": "In HSE06, eleven vertical levels in amorphous oxides were 0.9 eV from measured absorption, photoemission and detrapping energies (root mean square), which misses our bar of 0.6, though an absorption also has the attraction that these leave out. The error in a change was 1.2 eV, against 2.1 for predicting none. HSE06's thermodynamic levels in two silicate glasses failed against redox potentials in melts: under 80% of pairs were in order, and changes were worse than predicting none. A melt compensates each charge and these cells don't, and the errors follow the defect's charge, by about 1 eV for each unit.", "definitions": "A level is the Fermi level at which two relaxed charges are equal in energy, whatever barrier lies between them. A vertical level keeps the atoms of its first charge, and has no attraction between electron and hole. Each method's edges are its own highest filled and lowest empty levels of the same cell with nothing added. They can be tail states, and they and the film's own traps can lie on the miscoordinated atoms that a fast quench leaves. U is the level at which a charge gains an electron less that at which it loses one. It is given only at sites where every carrier is on or beside the defect, and the spin on the Pt changes in both steps with no bond between anions made or broken, so its mean needn't be the difference of the mean levels. A carrier counts as spread if under about half of it lies in a sphere of 15 atoms' volume. So small a cell can't hold a shallow, hydrogen-like state. A state with no unpaired electron is spin-restricted. Each method has its own state of each charge, which is the lowest that it found, except that one with a spread carrier has to be 0.7 eV lower to count, and one with a carrier trapped elsewhere 0.5 eV. Charges that weren't tried can be lower, as the film itself can trap further carriers. A bond is any contact within 0.45 Å of the covalent radii's sum that no third atom bridges at over 80°. Formation energies have the Fermi level at the method's own valence edge, and exchange atoms with fcc Pt and ω-Zr. They leave out what the glass itself gained, where undoing the defect shows a gain. If the Pt held all the change, its formal valence would be the charge plus 4. An atom's spin or share is that in its Voronoi cell.", "charges_tried": ["+1", "0", "−1", "−2", "−3", "−4"], "site": "1 of 6", "place_angstrom": [9.49, 5.68, 6.56], "bonds_of_the_Zr_that_was_there_in_r2scan": "O at 2.07, O at 2.07, O at 2.10, O at 2.14, O at 2.14, O at 2.19, O at 2.38 Å", "the_host_cells_atoms_by_number_of_bonds_in_r2scan": {"O": {"2": 1, "3": 48, "4": 23}, "Zr": {"5": 1, "6": 12, "7": 23}}, "structure_before_relaxing_made_from_the_r2scan_host": {"lattice_angstrom": [[10.781, -0.243, 0.271], [-0.239, 11.402, 0.036], [0.272, 0.034, 10.858]], "positions_angstrom": {"O1": [11.08, 0.84, 10.55], "O2": [0.97, 1.37, 7.25], "O3": [10.12, 6.13, 8.56], "O4": [5.57, 4.63, 1.1], "O5": [1.54, 9.35, 1.35], "O6": [9.0, 8.12, 9.72], "O7": [5.75, 11.24, 7.45], "O8": [2.54, 5.81, 5.42], "O9": [9.94, 6.13, 0.72], "O10": [10.01, 3.56, 1.99], "O11": [0.52, 10.02, 9.43], "O12": [8.1, 4.27, 5.64], "O13": [11.04, 8.69, 3.85], "O14": [5.45, 4.95, 3.89], "O15": [10.36, 9.97, 7.36], "O16": [4.99, 7.62, 0.93], "O17": [-0.52, 7.84, 6.15], "O18": [5.62, 1.86, 1.36], "O19": [8.41, 4.07, 10.84], "O20": [6.07, 11.73, 3.92], "O21": [2.15, 5.17, 8.2], "O22": [10.06, 2.67, 4.63], "O23": [7.68, 6.67, 6.72], "O24": [0.89, 3.88, 10.21], "O25": [4.41, 1.62, 6.08], "O26": [2.54, 5.73, 0.32], "O27": [3.29, 10.88, 4.7], "O28": [9.12, -0.2, 4.6], "O29": [1.23, 0.35, 2.14], "O30": [2.76, -0.11, 10.47], "O31": [3.28, 3.02, 0.6], "O32": [5.83, 7.79, 3.59], "O33": [5.27, 1.02, 9.83], "O34": [-0.43, 5.56, 4.37], "O35": [0.93, 6.89, 2.11], "O36": [8.14, 5.87, 2.97], "O37": [4.39, 6.22, 8.71], "O38": [1.71, 8.08, 8.19], "O39": [9.53, 9.22, 1.45], "O40": [6.79, 6.54, 9.44], "O41": [3.18, 8.34, 5.77], "O42": [7.19, 1.91, 5.92], "O43": [7.02, 2.24, 8.62], "O44": [8.09, 4.61, 8.17], "O45": [1.83, 4.36, 2.76], "O46": [7.95, 9.43, 6.35], "O47": [5.34, 3.95, 9.29], "O48": [3.11, 2.7, 8.68], "O49": [8.62, 0.52, 7.54], "O50": [9.14, 12.41, 2.06], "O51": [3.34, 8.42, 10.37], "O52": [5.46, 3.86, 6.73], "O53": [7.6, 7.27, 0.99], "O54": [1.35, 13.51, 4.16], "O55": [4.26, 8.84, 8.1], "O56": [7.71, 1.47, 0.09], "O57": [8.6, 8.17, 4.15], "O58": [2.2, 3.26, 6.22], "O59": [4.01, -0.4, 2.04], "O60": [6.9, -1.09, 1.78], "O61": [2.76, 11.06, 7.49], "O62": [4.19, 2.66, 3.62], "O63": [8.66, 10.75, 9.94], "O64": [9.89, 2.33, 8.91], "O65": [3.8, 6.16, 2.57], "O66": [6.35, 9.64, 9.93], "O67": [5.17, 6.74, 6.21], "O68": [7.3, 2.79, 3.3], "O69": [0.91, -0.24, 4.74], "O70": [3.38, 8.62, 3.16], "O71": [10.54, 3.9, 6.92], "O72": [5.75, 9.67, 5.21], "Zr73": [6.19, 6.28, 2.16], "Zr74": [4.95, 2.17, 7.93], "Zr75": [7.76, 9.18, 0.33], "Zr76": [7.16, 0.15, 9.12], "Zr77": [3.02, 6.83, 7.28], "Zr78": [8.75, 6.02, 10.06], "Zr79": [9.77, 7.43, 2.54], "Zr80": [0.27, 10.77, 0.55], "Zr81": [10.62, 0.96, 3.77], "Zr82": [2.57, 9.82, 9.11], "Zr83": [2.13, -1.22, 3.24], "Zr84": [5.73, 3.05, 4.8], "Zr85": [5.13, 9.99, 3.16], "Zr86": [10.4, 0.12, 8.64], "Zr87": [6.22, 5.5, 7.68], "Zr88": [3.86, 4.08, 2.33], "Zr89": [1.07, 3.33, 8.03], "Zr90": [9.64, 2.4, 0.26], "Zr91": [5.27, 7.92, 9.79], "Zr92": [7.38, -0.11, 5.74], "Zr93": [3.96, 6.89, 4.46], "Zr94": [7.01, 7.96, 5.35], "Zr95": [8.51, 2.8, 7.26], "Zr96": [2.76, 7.63, 1.37], "Zr97": [10.51, 8.19, 8.39], "Zr98": [3.4, 4.5, 9.7], "Zr99": [1.14, 4.1, 4.72], "Zr100": [0.68, 5.1, 1.08], "Zr101": [4.07, 1.07, 11.47], "Zr102": [4.12, 10.05, 6.43], "Zr103": [8.82, 4.11, 3.72], "Zr104": [6.63, 3.13, 10.69], "Zr105": [2.4, 1.22, 5.74], "Zr106": [7.3, 1.0, 2.21], "Zr107": [9.9, 9.42, 5.4], "Pt108": [9.49, 5.68, 6.56]}}, "gap_in_hse06_ev": 5.28, "gap_in_r2scan_ev": 4.11, "levels": [{"charges": "+1/0", "above_valence_edge_in_hse06_ev": 1.0, "below_conduction_edge_in_hse06_ev": 4.28, "above_valence_edge_in_r2scan_ev": 0.49}, {"charges": "0/−1", "above_valence_edge_in_hse06_ev": 2.81, "below_conduction_edge_in_hse06_ev": 2.47, "above_valence_edge_in_r2scan_ev": 1.97}, {"charges": "−1/−2", "above_valence_edge_in_hse06_ev": 1.98, "below_conduction_edge_in_hse06_ev": 3.3, "above_valence_edge_in_r2scan_ev": 1.35}, {"charges": "−2/−3", "above_valence_edge_in_hse06_ev": 4.45, "below_conduction_edge_in_hse06_ev": 0.83, "above_valence_edge_in_r2scan_ev": 3.53}, {"charges": "−3/−4", "above_valence_edge_in_hse06_ev": 3.14, "below_conduction_edge_in_hse06_ev": 2.14, "above_valence_edge_in_r2scan_ev": 2.28}, {"charges": "0/−2", "above_valence_edge_in_hse06_ev": 2.4, "below_conduction_edge_in_hse06_ev": 2.88, "above_valence_edge_in_r2scan_ev": 1.66}, {"charges": "−2/−4", "above_valence_edge_in_hse06_ev": 3.79, "below_conduction_edge_in_hse06_ev": 1.49, "above_valence_edge_in_r2scan_ev": 2.9}], "vertical_levels": [{"from_charge": "+1", "to_charge": "0", "above_valence_edge_in_hse06_ev": 1.95, "below_conduction_edge_in_hse06_ev": 3.33}, {"from_charge": "0", "to_charge": "+1", "above_valence_edge_in_hse06_ev": 0.17, "below_conduction_edge_in_hse06_ev": 5.11}, {"from_charge": "0", "to_charge": "−1", "above_valence_edge_in_hse06_ev": 4.68, "below_conduction_edge_in_hse06_ev": 0.6}, {"from_charge": "−1", "to_charge": "0", "above_valence_edge_in_hse06_ev": 0.37, "below_conduction_edge_in_hse06_ev": 4.91}, {"from_charge": "−1", "to_charge": "−2", "above_valence_edge_in_hse06_ev": 2.94, "below_conduction_edge_in_hse06_ev": 2.34}, {"from_charge": "−2", "to_charge": "−1", "above_valence_edge_in_hse06_ev": 1.05, "below_conduction_edge_in_hse06_ev": 4.23}, {"from_charge": "−3", "to_charge": "−2", "above_valence_edge_in_hse06_ev": 2.03, "below_conduction_edge_in_hse06_ev": 3.25}, {"from_charge": "−3", "to_charge": "−4", "above_valence_edge_in_hse06_ev": 4.74, "below_conduction_edge_in_hse06_ev": 0.54}, {"from_charge": "−4", "to_charge": "−3", "above_valence_edge_in_hse06_ev": 1.66, "below_conduction_edge_in_hse06_ev": 3.62}], "u_by_charge_in_hse06_ev": {"0": 1.81, "−1": -0.83, "−2": 2.46, "−3": -1.3}, "states_in_hse06": [{"charge": "+1", "unpaired_electrons": 1, "carriers": "on or beside the defect", "lowest_of_the_charges_tried_at_fermi_levels": "below 1.00 eV", "formation_energy_in_r2scan_ev": 10.08, "correction_included_in_hse06_ev": 0.11, "bonds_of_the_added_Pt": "O at 1.95, O at 1.96, O at 1.96, O at 1.96, O at 1.99, O at 2.00 Å", "atoms_with_most_spin": [{"atom": "Pt108", "spin": 0.4}, {"atom": "O17", "spin": 0.34, "from_the_added_atom_angstrom": 2.0, "bonds": "Pt at 1.96, Zr at 2.17, Zr at 2.48 Å"}], "unpaired_electrons_tried_in_either_method": [1, 3, 5], "starts": {"HSE06": 3, "r²SCAN": 18}, "largest_force_ev_per_angstrom": 0.017, "relaxed_positions_of_atoms_that_moved_over_0.15_angstrom": {"O3": [10.03, 6.09, 8.74], "O9": [9.88, 6.1, 0.95], "O12": [8.33, 4.52, 5.62], "O13": [11.12, 8.6, 4.01], "O17": [-0.6, 7.5, 6.22], "O23": [7.61, 6.72, 6.91], "O34": [-0.34, 5.64, 3.58], "O35": [1.08, 6.95, 1.99], "O36": [7.98, 5.85, 2.98], "O44": [8.04, 4.51, 8.06], "O71": [10.57, 4.14, 6.9], "Zr78": [8.69, 6.12, 10.35], "Zr79": [9.92, 7.18, 2.85], "Pt108": [9.23, 5.61, 6.98]}}, {"charge": "0", "unpaired_electrons": 0, "carriers": "on or beside the defect", "lowest_of_the_charges_tried_at_fermi_levels": "above 1.00 eV and below 2.40 eV", "formation_energy_in_r2scan_ev": 10.57, "bonds_of_the_added_Pt": "O at 1.96, O at 1.96, O at 2.00, O at 2.02, O at 2.04, O at 2.13 Å", "unpaired_electrons_tried_in_either_method": [0, 2, 4], "starts": {"HSE06": 1, "r²SCAN": 14}, "largest_force_ev_per_angstrom": 0.031, "relaxed_positions_of_atoms_that_moved_over_0.15_angstrom": {"O3": [10.02, 6.11, 8.77], "O9": [9.88, 6.12, 0.95], "O12": [8.26, 4.53, 5.59], "O13": [11.11, 8.61, 3.95], "O17": [-0.59, 7.66, 6.22], "O23": [7.58, 6.74, 6.97], "O34": [-0.35, 5.64, 3.55], "O35": [1.07, 6.96, 2.0], "O36": [7.96, 5.84, 2.95], "O44": [8.0, 4.46, 8.05], "O71": [10.58, 4.13, 6.89], "Zr78": [8.69, 6.15, 10.35], "Zr79": [9.91, 7.19, 2.83], "Pt108": [9.19, 5.62, 7.01]}}, {"charge": "−1", "unpaired_electrons": 1, "carriers": "on or beside the defect", "formation_energy_in_r2scan_ev": 12.55, "correction_included_in_hse06_ev": 0.06, "bonds_of_the_added_Pt": "O at 1.93, O at 1.94, O at 1.95, O at 1.98 Å", "atoms_with_most_spin": [{"atom": "Pt108", "spin": 0.58}, {"atom": "O34", "spin": 0.16, "from_the_added_atom_angstrom": 1.9, "bonds": "Pt at 1.94, Zr at 2.19, Zr at 2.25 Å"}, {"atom": "O17", "spin": 0.12, "from_the_added_atom_angstrom": 1.9, "bonds": "Pt at 1.93, Zr at 2.10, Zr at 2.14 Å"}], "unpaired_electrons_tried_in_either_method": [1, 3], "starts": {"HSE06": 2, "r²SCAN": 14}, "largest_force_ev_per_angstrom": 0.024, "relaxed_positions_of_atoms_that_moved_over_0.15_angstrom": {"O3": [10.19, 6.11, 8.81], "O22": [10.06, 2.72, 4.48], "O44": [7.91, 4.53, 8.35], "O57": [8.57, 8.32, 4.04], "O71": [10.55, 3.67, 6.84], "Zr95": [8.56, 2.96, 7.29], "Pt108": [9.2, 6.01, 5.87]}}, {"charge": "−2", "unpaired_electrons": 0, "carriers": "on or beside the defect", "lowest_of_the_charges_tried_at_fermi_levels": "above 2.40 eV and below 3.79 eV", "formation_energy_in_r2scan_ev": 13.89, "correction_included_in_hse06_ev": 0.28, "bonds_of_the_added_Pt": "O at 1.99, O at 2.00, O at 2.02, O at 2.04 Å", "other_minima": [{"uncorrected_energy_over_this_in_hse06_ev": 0.44, "unpaired_electrons": 0}], "unpaired_electrons_tried_in_either_method": [0, 2], "starts": {"HSE06": 2, "r²SCAN": 18}, "largest_force_ev_per_angstrom": 0.023, "relaxed_positions_of_atoms_that_moved_over_0.15_angstrom": {"O3": [10.2, 6.1, 8.84], "O23": [7.64, 6.75, 6.95], "O33": [5.2, 0.9, 9.74], "O34": [-0.36, 5.55, 4.16], "O44": [7.89, 4.51, 8.37], "O57": [8.59, 8.34, 4.03], "O71": [10.51, 3.69, 6.84], "Zr95": [8.54, 2.96, 7.29], "Zr97": [10.45, 8.02, 8.33], "Pt108": [9.11, 5.99, 5.85]}}, {"charge": "−3", "unpaired_electrons": 1, "carriers": "on or beside the defect", "formation_energy_in_r2scan_ev": 17.42, "correction_included_in_hse06_ev": 0.51, "bonds_of_the_added_Pt": "O at 2.00, O at 2.02, O at 2.17 Å", "atoms_with_most_spin": [{"atom": "Pt108", "spin": 0.64}, {"atom": "O23", "spin": 0.16, "from_the_added_atom_angstrom": 2.2, "bonds": "Zr at 2.03, Zr at 2.03, Pt at 2.17 Å"}], "other_minima": [{"uncorrected_energy_over_this_in_hse06_ev": 0.09, "unpaired_electrons": 1}], "unpaired_electrons_tried_in_either_method": [1, 3], "starts": {"HSE06": 2, "r²SCAN": 16}, "largest_force_ev_per_angstrom": 0.039, "relaxed_positions_of_atoms_that_moved_over_0.15_angstrom": {"O3": [10.15, 6.17, 8.74], "O5": [1.37, 9.21, 1.35], "O7": [5.93, 11.03, 7.28], "O8": [2.27, 5.86, 5.46], "O9": [10.29, 6.41, 0.65], "O10": [10.64, 3.0, 1.98], "O12": [8.06, 4.39, 5.96], "O13": [11.31, 8.7, 3.94], "O14": [4.84, 4.67, 4.22], "O16": [5.03, 7.77, 0.87], "O18": [5.62, 1.91, 1.01], "O19": [8.7, 4.28, 11.15], "O22": [10.04, 3.09, 4.49], "O23": [7.29, 6.84, 6.73], "O27": [3.58, 10.79, 4.59], "O28": [9.42, 0.06, 4.64], "O31": [3.17, 2.96, 0.68], "O33": [5.09, 0.68, 9.59], "O34": [-0.87, 5.77, 2.72], "O35": [1.29, 6.85, 2.31], "O36": [7.27, 5.98, 3.66], "O39": [9.53, 9.34, 1.35], "O41": [3.32, 8.25, 5.71], "O43": [6.9, 2.11, 8.65], "O44": [7.8, 4.39, 8.66], "O45": [1.95, 4.38, 2.99], "O46": [8.14, 9.44, 6.02], "O47": [5.2, 3.86, 9.42], "O50": [8.93, 12.39, 2.02], "O52": [5.52, 3.75, 6.84], "O54": [1.22, 13.49, 4.33], "O56": [7.79, 1.77, 0.09], "O57": [8.87, 8.3, 3.84], "O61": [2.87, 10.96, 7.36], "O62": [4.29, 2.36, 3.42], "O65": [3.99, 6.17, 2.49], "O67": [4.82, 6.37, 6.29], "O68": [7.24, 2.95, 3.31], "O69": [1.28, -0.39, 4.93], "O71": [10.57, 3.71, 6.89], "O72": [5.93, 9.63, 5.11], "Zr73": [6.11, 6.4, 2.04], "Zr76": [7.08, 0.06, 8.99], "Zr78": [8.89, 6.15, 10.18], "Zr79": [10.28, 7.62, 2.46], "Zr81": [10.54, 1.38, 3.51], "Zr84": [5.59, 2.85, 4.86], "Zr92": [7.56, -0.09, 5.64], "Zr93": [3.87, 6.65, 4.48], "Zr94": [7.3, 7.83, 4.95], "Zr95": [8.49, 2.9, 7.38], "Zr98": [3.27, 4.46, 9.82], "Zr99": [1.15, 4.06, 4.94], "Zr100": [0.64, 5.12, 1.31], "Zr102": [4.3, 9.91, 6.34], "Zr103": [8.55, 4.43, 3.96], "Zr104": [6.91, 3.43, 10.54], "Zr105": [2.38, 1.12, 5.86], "Zr106": [7.17, 1.15, 2.12], "Zr107": [10.09, 9.52, 5.37], "Pt108": [9.23, 6.03, 6.18]}}, {"charge": "−4", "unpaired_electrons": 0, "carriers": "on or beside the defect", "lowest_of_the_charges_tried_at_fermi_levels": "above 3.79 eV", "formation_energy_in_r2scan_ev": 19.7, "correction_included_in_hse06_ev": 0.88, "bonds_of_the_added_Pt": "O at 2.01, O at 2.02, Zr at 2.60, Zr at 3.00 Å", "other_minima": [{"uncorrected_energy_over_this_in_hse06_ev": 0.1, "unpaired_electrons": 0}, {"uncorrected_energy_over_this_in_hse06_ev": 0.17, "unpaired_electrons": 0}], "unpaired_electrons_tried_in_either_method": [0, 2], "starts": {"HSE06": 3, "r²SCAN": 19}, "largest_force_ev_per_angstrom": 0.039, "relaxed_positions_of_atoms_that_moved_over_0.15_angstrom": {"O3": [10.22, 6.11, 9.01], "O7": [5.79, 11.1, 7.35], "O9": [9.95, 6.17, 1.04], "O12": [7.88, 4.21, 5.6], "O13": [11.13, 8.61, 4.0], "O17": [-0.89, 7.81, 6.24], "O18": [5.65, 1.9, 1.11], "O19": [8.6, 4.15, 10.94], "O23": [6.58, 7.59, 7.7], "O33": [5.14, 0.79, 9.65], "O34": [-0.31, 5.64, 3.53], "O35": [1.16, 7.0, 2.06], "O36": [7.98, 5.82, 2.93], "O40": [6.76, 6.22, 9.79], "O44": [7.84, 4.36, 8.42], "O45": [1.98, 4.34, 2.84], "O47": [5.21, 3.86, 9.38], "O51": [3.45, 8.44, 10.27], "O56": [7.81, 1.64, 0.1], "O62": [4.32, 2.57, 3.59], "O65": [3.91, 6.16, 2.46], "O67": [5.1, 6.56, 6.08], "Zr78": [8.82, 6.14, 10.36], "Zr79": [9.87, 7.24, 2.87], "Zr87": [6.29, 5.55, 7.82], "Zr91": [5.44, 7.91, 9.58], "Zr94": [6.99, 7.85, 5.59], "Zr96": [2.91, 7.66, 1.27], "Zr97": [10.43, 8.0, 8.4], "Zr100": [0.75, 5.14, 1.33], "Zr104": [6.84, 3.33, 10.55], "Pt108": [8.71, 5.97, 6.11]}}]}